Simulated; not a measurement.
{"formula": "Nb2Ru3Pd3", "space_group": "Pmmm", "property": "Mössbauer parameters", "of": {"nucleus": "99Ru"}, "method": {"name": "r²SCAN", "program": "dft", "known_error": "In our tests its isomer shifts missed 11 measured ones by 0.06 mm/s on average, of a range of 1.9."}, "notes": ["The parameters are for atoms at rest. Velocities are for the γ ray of 89.4 keV. The coupling is eQVzz, for the excited level's tabulated quadrupole moment Q of +231 mb (Stone, IAEA, INDC(NDS)-0833, 2021). A site's number counts its element's sites in the structure's order.", "The isomer shift is against Ru metal, from the density at the nucleus by a straight line that is fitted to the measured shifts of 11 sites. Four of those are complex ions, which we calculated in salts of our own choice. We haven't compared this nucleus's calculated couplings with measured ones."], "values": {"sites": {"Ru1": {"isomer_shift_mm_per_s": -0.04, "quadrupole_coupling_mm_per_s": -0.26, "Vzz_1e21_V_per_m2": -3.31, "asymmetry": 0.3, "Vzz_axis": "along b"}, "Ru2": {"isomer_shift_mm_per_s": -0.19, "quadrupole_coupling_mm_per_s": -0.37, "Vzz_1e21_V_per_m2": -4.75, "asymmetry": 0.04, "Vzz_axis": "along b"}, "Ru3": {"isomer_shift_mm_per_s": -0.07, "quadrupole_coupling_mm_per_s": -0.08, "Vzz_1e21_V_per_m2": -1.07, "asymmetry": 0.3, "Vzz_axis": "along a"}}, "mean_isomer_shift_mm_per_s": -0.1}, "structure": {"cell": {"a": 3.898, "b": 3.999, "c": 7.593}, "sites": [["Nb", "2q", 0, 0, 0.2433], ["Ru", "1b", 0.5, 0, 0], ["Ru", "1d", 0.5, 0, 0.5], ["Ru", "1e", 0, 0.5, 0], ["Pd", "1g", 0, 0.5, 0.5], ["Pd", "2t", 0.5, 0.5, 0.2493]], "relaxed_in": "r²SCAN", "starting_structure": "a guess, made by putting other elements into a known structure and scaling its cell"}, "ground_state": {"method": "r²SCAN", "program": "dft", "energy_above_hull_meV_per_atom": 53, "magnetic_order": "none"}, "notes_on_the_results": {"notes": ["At Ru3, a coarser mesh of k-points changes the quadrupole coupling by 0.01 mm/s.", "By Löwdin's projections, Ru1's d orbitals hold 7.29 electrons, and dxy + dx²−y² − (dxz + dyz)/2 − dz² is +0.03, with z along the axis of Vzz; Ru2's d orbitals hold 7.38 electrons, and dxy + dx²−y² − (dxz + dyz)/2 − dz² is +0.04, with z along the axis of Vzz; Ru3's d orbitals hold 7.29 electrons, and dxy + dx²−y² − (dxz + dyz)/2 − dz² is +0.05, with z along the axis of Vzz. These counts move charge from anions to cations, so they compare only between sites with like neighbours, and to about 0.03 electron. A positive imbalance makes Vzz more positive, but uneven p orbitals, which aren't counted, often outweigh it."]}, "run_times": {"this_property": ["r²SCAN single point with electric field gradients, 2 runs (8 atoms): 14 s (1,568 k-points) and 29 s (3,366 k-points) on 16 vCPUs (AMD EPYC).", "r²SCAN single point (8 atoms, 792 k-points): 46 s on 4 vCPUs (AMD EPYC).", "Together these used 15 vCPU-minutes."]}}